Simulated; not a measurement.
{"formula": "Hf3NbAl2C2", "space_group": "P3m1", "property": "relaxed structure and formation energy", "method": {"name": "r²SCAN", "program": "dft", "known_error": "On alloys and other crystals with few anions or none in our tests, it missed measured formation enthalpies by 0.05 eV per atom and volumes by 1.5% on average. Its competing phases and elements may have used any of our builds. Put on one zero, their energies agreed within 0.13 meV per atom in nine of ten, but about one magnetic run in fifty ended in another state."}, "notes": ["A learned potential took the relaxation's first steps, and DFT finished it. No distortion of lower symmetry was looked for, except any that an order of spins or orbitals brings, so the crystal may be unstable against one.", "The values with spin–orbit coupling rest on a further run, with no atom moved. All the others leave it out.", "The hull is built from a list of measured and predicted phases of these elements, in the same method. Most of those were relaxed by a learned potential and then loosely by DFT, which in a few left the potential's cell as it was.", "In our tests the cohesive energies of 22 transition metals missed by 0.4 eV per atom on average, and a compound carries its elements' errors in proportion.", "The states at the Fermi level are averaged over about 0.1 eV.", "A label such as Hf1 counts that element's sites, in the structure's order.", "The formation energy is relative to hcp Hf, bcc Nb, fcc Al and graphite.", "Our list of phases has no other structure of this formula, so none was compared."], "values": {"formation_energy_eV_per_atom": -0.725, "energy_above_hull_meV_per_atom": 57, "cohesive_energy_eV_per_atom": 6.72, "band_gap_eV": 0.0, "states_at_fermi_level_per_eV_per_atom": 0.3, "unenhanced_sommerfeld_coefficient_mJ_per_K2_per_mol_of_atoms": 0.71, "density_g_per_cm3": 9.18, "volume_Å3_per_atom": 15.97, "magnetic_order": "none", "formation_energy_with_spin_orbit_eV_per_atom": -0.728, "band_gap_with_spin_orbit_eV": 0.0, "states_at_fermi_level_with_spin_orbit_per_eV_per_atom": 0.3, "dimensions_of_bonding": 3, "is_polar": true, "nearest_neighbours_Å": {"Nb–C": 2.22, "Hf–C": 2.24, "Nb–Al": 2.89, "Hf–Al": 2.98}, "neighbours": {"Hf1": "3 C at 2.25 Å, 3 Al at 3.00 Å, 3 Nb at 3.11 Å and 6 Hf at 3.21 Å", "Hf2 and Hf3": "3 C at 2.24 to 2.25 Å, 3 Al at 2.98 to 2.99 Å and 9 Hf at 3.14 to 3.21 Å", "Nb": "3 C at 2.22 Å, 3 Al at 2.89 Å, 3 Hf at 3.11 Å and 6 Nb at 3.21 Å", "Al1": "3 Nb at 2.89 Å, 3 Hf at 2.98 Å and 6 Al at 3.21 Å [anticuboctahedron]", "Al2": "6 Hf (3 at 2.99 and 3 at 3.00 Å) and 6 Al at 3.21 Å [anticuboctahedron]", "C1": "6 Hf (3 at 2.24 and 3 at 2.25 Å) [CHf₆ octahedron]", "C2": "3 Nb at 2.22 Å and 3 Hf at 2.25 Å [CNb₃Hf₃ octahedron]"}, "lowest_mixture_of_other_formulas": [{"formula": "Hf6C5", "space_group": "C2/m", "share_of_atoms": 0.55, "formation_energy_eV_per_atom": -1.04, "structure_is_from": "Alexandria"}, {"formula": "Hf2Nb2Al3", "space_group": "P6/mmm", "share_of_atoms": 0.263, "formation_energy_eV_per_atom": -0.462, "structure_is_by_analogy": true}, {"formula": "NbAl3", "space_group": "I4/mmm", "share_of_atoms": 0.18, "formation_energy_eV_per_atom": -0.481, "structure_is_from": "the Materials Project"}, {"formula": "Nb2Al", "space_group": "P4_2/mnm", "share_of_atoms": 0.007, "formation_energy_eV_per_atom": -0.349, "structure_is_from": "the Materials Project"}], "energy_above_that_mixture_meV_per_atom": 57}, "structure": {"cell": {"a": 3.214, "c": 14.282}, "sites": [["Hf", "1a", 0, 0, 0], ["Hf", "1a", 0, 0, 0.3289], ["Hf", "1b", "1/3", "2/3", 0.5067], ["Nb", "1b", "1/3", "2/3", 0.8254], ["Al", "1a", 0, 0, 0.6702], ["Al", "1b", "1/3", "2/3", 0.1647], ["C", "1c", "2/3", "1/3", 0.4171], ["C", "1c", "2/3", "1/3", 0.9109]], "relaxed_in": "r²SCAN", "before_relaxation": {"source": "a calculated one, made by putting other elements into a structure from the Materials Project or the Crystallography Open Database and relaxing it with the learned potential PET-OMat", "space_group": "P3m1", "cell": {"a": 3.239, "c": 14.249}, "sites": [["Hf", "1a", 0, 0, 0], ["Hf", "1a", 0, 0, 0.3313], ["Hf", "1b", "1/3", "2/3", 0.5078], ["Nb", "1b", "1/3", "2/3", 0.8275], ["Al", "1a", 0, 0, 0.6728], ["Al", "1b", "1/3", "2/3", 0.1654], ["C", "1c", "2/3", "1/3", 0.4194], ["C", "1c", "2/3", "1/3", 0.912]]}}, "notes_on_the_results": {"notes": ["Through its 3 C, Hf1 shares edges with 3 Nb, and corners with 6 Hf (Hf–C–Hf 91°) and 3 Nb. Through their 3 C, Hf2 and Hf3 each share edges with 3 Hf, and corners with 9 Hf (Hf–C–Hf 91 to 180°). Through its 3 C, Nb shares edges with 3 Hf, and corners with 3 Hf and 6 Nb (Nb–C–Nb 93°). That count leaves out Al.", "No lower state came from starting with parallel spins."]}, "run_times": {"relaxation_and_ground_state": ["The learned potential PET-MAD, first guess at the structure, which DFT may not use (8 atoms): 12 s on 4 vCPUs (AMD EPYC).", "r²SCAN single point, 5 runs (8 atoms): from 10 s (288 k-points, light settings) to 26 s (900 k-points) on 4 vCPUs (AMD EPYC), summing to 84 s.", "r²SCAN relaxation (8 atoms, 432 k-points, 5 steps): 10 s on 16 vCPUs (AMD EPYC).", "r²SCAN single point with band energies (8 atoms, 432 k-points, bands at 221 k-points): 13 s on 16 vCPUs (AMD EPYC).", "r²SCAN single point with density of states (8 atoms, 162 k-points, 1,296-point k-mesh for the density of states): 21 s on 4 vCPUs (AMD EPYC).", "r²SCAN+SOC single point with density of states (8 atoms, 162 k-points, 1,296-point k-mesh for the density of states): 24 s on 16 vCPUs (AMD EPYC).", "Together these used 20 vCPU-minutes."]}}